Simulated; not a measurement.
{"formula": "HfZrAu6", "space_group": "Pmm2", "property": "Bader charges", "method": {"name": "r²SCAN, with Bader's analysis of the density", "program": "our DFT code", "known_error": "In our tests on over 100 crystals, our DFT code's and VASP's mean charges of an element differed by 0.01 e in the median, and by about 0.3 e at most, in perchlorates, where our DFT code's match a calculation with all the electrons."}, "notes": ["A Bader charge is not an oxidation state: in a salt it's usually smaller, and in an alloy it also counts how the atoms share the space.", "Our own script averages the atoms' charges, and gives any maximum of the density on a bond between two like atoms of a non-metal or metalloid to those atoms.", "Electrons between the atoms, as in an electride, count as an atom's unless the density has a maximum there.", "The values leave out spin–orbit coupling."], "values": {"mean_charges_e": {"Hf": 1.96, "Zr": 1.89, "Au": -0.64}, "mean_basin_volumes_Å3": {"Hf": 12.8, "Zr": 12.9, "Au": 19.9}}, "structure": {"cell": {"a": 4.831, "b": 6.098, "c": 4.918}, "sites": [["Hf", "1a", 0, 0, 0], ["Zr", "1d", 0.5, 0.5, 0.3217], ["Au", "1b", 0, 0.5, 1.0013], ["Au", "1c", 0.5, 0, 0.3173], ["Au", "2g", 0, 0.2506, 0.4965], ["Au", "2h", 0.5, 0.2452, 0.8247]], "relaxed_in": "r²SCAN", "starting_structure": "a calculated one from the Open Quantum Materials Database"}, "ground_state": {"method": "r²SCAN", "program": "our DFT code", "energy_above_hull_meV_per_atom": 0, "magnetic_order": "none"}, "run_times": {"this_property": ["Our DFT code, r²SCAN single point with Bader charges (8 atoms, 588 k-points): 57 s on 4 vCPUs (AMD EPYC)."]}}